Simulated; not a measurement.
{"formula": "Ba2HoSbO6", "space_group": "Fm-3m", "property": "Mössbauer parameters", "of": {"nucleus": "121Sb"}, "method": {"name": "r²SCAN", "program": "our DFT code", "known_error": "In our tests its isomer shifts missed 16 measured ones by 0.5 mm/s on average, and its quadrupole couplings missed 83 measured ones of various elements, three of them Sb's, by 10% in the median."}, "notes": ["The parameters are for atoms at rest. Velocities are for the γ ray of 37.13 keV.", "The isomer shift is against InSb, from the density at the nucleus by a straight line that is fitted to the measured shifts of 16 sites. In our tests that line put InSb itself at +0.47 mm/s, and not at zero. How well it ranks similar crystals hasn't been tested. Any hyperfine field from the 4f moments of Ho is left out.", "The values leave out spin–orbit coupling.", "The remaining notes are on the crystal's structure and ground state.", "Ho is calculated as trivalent, with its 4f electrons held in the core, so their moment and levels are left out. Its PAW file is pslibrary's, regenerated with an added f projector that was set by agreement with VASP.", "The gap in r²SCAN is usually too narrow, but the 4f levels that are left out, above all Pr's and Tb's, can really lie inside a wide gap, and make the real one narrower still.", "The ground state's values with spin–orbit coupling are our DFT code's without it, plus the changes that VASP finds in r²SCAN, since our DFT code can't add it with our PAW files that hold 4f electrons in the core."], "structure": {"cell": {"a": 8.412}, "sites": [["Ba", "8c", 0.25, 0.25, 0.25], ["Ho", "4a", 0, 0, 0], ["Sb", "4b", 0.5, 0.5, 0.5], ["O", "24e", 0.2632, 0, 0]], "relaxed_in": "r²SCAN", "starting_structure": "a calculated one from the Materials Project"}, "values": {"sites": {"Sb": {"isomer_shift_mm_per_s": 8.42, "quadrupole_coupling_mm_per_s": 0}}}, "ground_state": {"method": "r²SCAN", "program": "our DFT code", "energy_above_hull_meV_per_atom": 0, "magnetic_order_without_4f_moments": "none"}, "notes_on_the_results": {"notes": ["By Löwdin's projections, Sb's valence shell holds 0.94 s and 1.80 p electrons. These counts move charge from anions to cations, so they compare only between sites with like neighbours, and to about 0.03 electron. In a few test crystals an s electron was worth about −19 mm/s of shift, and a p electron +1."]}, "run_times": {"this_property": ["Our DFT code, r²SCAN single point with electric field gradients (10 atoms, 7×7×7 k-mesh): 5 s on 4 vCPUs (AMD EPYC).", "Our DFT code, r²SCAN single point (10 atoms, 7×7×7 k-mesh): 6 s on 4 vCPUs (AMD EPYC).", "Together these used 44 vCPU-seconds."]}}